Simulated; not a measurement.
{"formula": "Cs(BF4)2", "space_group": "C2/m", "property": "magnetic ordering temperature, exchange couplings and magnons", "method": {"name": "r²SCAN linear response, with a classical Monte Carlo", "program": "The DFT code and UppASD 6.0.2", "known_error": "Our tests had too few crystals with such spins to give its error."}, "notes": ["These values belong to the calculated collinear order, which may well not be the real one, and another order would have others.", "The spins are turned slightly, with all the electrons free to relax, and the energy is mapped on E = −Σ J e·e over pairs of unit vectors, so a positive J favours parallel spins.", "The response is on a k-mesh of 128 points, with 122 empty bands and a smearing of 0.05 eV.", "The Curie–Weiss temperature is much rougher than an ordering temperature, and can have the wrong sign where couplings compete.", "With the same couplings, quantum spins S would have mean-field and Curie–Weiss temperatures (S + 1)/S times as large as these classical ones.", "An element's sites are numbered as they come in the structure.", "The remaining notes are on the crystal's structure and ground state.", "Where the moments lie on non-metals, the gap in r²SCAN can be far narrower than a hybrid functional's.", "r²SCAN can choose the wrong magnetic order, or give one to a crystal that really has none."], "caution": "Some of these results are doubtful; see the notes after them.", "structure": {"cell": {"a": 8.592, "b": 6.88, "c": 7.326, "beta": 123.37}, "sites": [["Cs", "2a", 0, 0, 0], ["B", "4i", 0.2524, 0, 0.7129], ["F", "4i", 0.2134, 0, 0.5043], ["F", "4i", 0.4638, 0, 0.8435], ["F", "8j", 0.199, 0.1656, 0.7675]], "relaxed_in": "r²SCAN", "starting_structure": "a calculated one from the Alexandria database"}, "values": {"curie_temperature_K": null}, "ground_state": {"method": "r²SCAN", "program": "dft", "energy_above_hull_meV_per_atom": 38, "magnetic_order": "ferromagnetic", "kind_of_order_is_decided_in_this_method": false}, "notes_on_the_results": {"notes": ["None of the figures below is given as a value, since its spins lie on molecules or small clusters, whose atoms turn together, and the model takes each atom for a spin of its own.", "In this calculation it is an insulator. Its spins are F2 0.50 μB, with what they induce around them.", "The chief couplings in meV, each with the first atom's number of such neighbours: F2–F2 +248.0 (1 at 2.02 Å), +0.06 (1 at 6.69 Å), −0.01 (2 at 7.63 Å).", "All of one atom's couplings add up to: F2 +248 meV. The model fades them out between 7 and 14 Å, and each sum is of the faded ones, though the chief couplings are given whole.", "In the model this order is stable against every small turn, so no spiral, canting or other order lies lower.", "In a classical Monte Carlo (UppASD) it is disordered even at a twenty-fifth of the 960 K of mean field, so no ordering temperature or magnons are given. Its couplings of over a twentieth of the strongest join the spins only into small groups. The Curie–Weiss temperature is +960 K for these classical spins.", "The remaining notes are on the crystal's structure and ground state.", "The magnetic order is undecided, since the lowest states are too close to rank with confidence."]}, "run_times": {"this_property": ["r²SCAN single point (11 atoms, 80 k-points, spin-polarised, light settings): 11 s on 4 vCPUs (Intel Xeon).", "r²SCAN single point with exchange couplings (11 atoms, 128 k-points, spin-polarised): 2.7 min on 16 vCPUs (Intel Xeon).", "UppASD, classical Heisenberg Monte Carlo temperature scan with the model's ground state and spin waves (2 spins and 120 couplings per cell, supercells of some thousands of spins): 5 s on 16 vCPUs (Intel Xeon).", "Together these used 46 vCPU-minutes."]}}